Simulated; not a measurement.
{"formula": "Na6CdCl8", "space_group": "Fm-3m", "property": "large polarons", "method": {"name": "r²SCAN, by Fröhlich's model and Feynman's solution of it, from the band masses, the Born charges and the vibrations at Γ", "program": "dft", "known_error": "In our tests on six simple semiconductors and halides, the electrons' coupling lay within 20% of the value that follows from measurements in five (listed by Devreese, arXiv:cond-mat/0004497) and was half of it in CuCl (whose measured phonon we took from memory), and holes, edges of d or f bands and compounds of Pb, Bi or Po weren't tested."}, "notes": ["Masses are in electron masses, at the polar phonons' energy from each band edge, and α is the Fröhlich coupling. The model leaves out short-range forces, which can trap a carrier whatever its α.", "The remaining notes are on the crystal's structure and ground state.", "The gap of a halide in r²SCAN is typically 25 to 35% too narrow, by our tests."], "structure": {"cell": {"a": 11.217}, "sites": [["Na", "24d", 0, 0.25, 0.25], ["Cd", "4a", 0, 0, 0], ["Cl", "8c", 0.25, 0.25, 0.25], ["Cl", "24e", 0.2361, 0, 0]], "relaxed_in": "r²SCAN", "starting_structure": "a calculated one from the Materials Project"}, "values": {"electron_frohlich_coupling": 3.2, "electron_polaron_binding_meV": 105, "electron_polaron_mass_m_e": 1.0, "hole_frohlich_coupling": null, "hole_polaron_binding_meV": null, "hole_polaron_mass_m_e": null, "mean_longitudinal_polar_phonon_meV": 31}, "ground_state": {"method": "r²SCAN", "program": "dft", "energy_above_hull_meV_per_atom": 0, "magnetic_order": "none"}, "notes_on_the_results": {"notes": ["ε∞ is 2.50 and ε₀ is 5.41, and 1/ε∞ − 1/ε₀, as a mean over directions, is 0.214. The longitudinal polar modes that screen most lie at about 31 meV.", "Electrons, at Γ: the conductivity mass is 0.52, and α uses ⟨√m⟩² = 0.51. Summed over the polar modes, α is 3.20, and with a mean phonon of 31 meV the length √(ħ/2mω) is 15.4 Å. The polaron is bound by 105 meV, and its mass is 1.0.", "Holes, at Γ: by our interpolation, one of their bands is flat, or curves the other way, in some direction, so no mass is given, and the model isn't applied.", "Each band within 0.12 eV of an edge is calculated out to 0.4 Å⁻¹ from it, and interpolated smoothly between the calculated directions. The conductivity mass is from the carriers' mean squared speed in those bands, by Boltzmann's weights. Their kT is set to two fifths of the phonons' energy, so that a parabolic band's current would be carried at that energy.", "For the coupling and the range of masses, a band is taken as a parabola in each direction, which understates α and the polaron's mass where it flattens further out. Where it doesn't reach the phonons' energy, the parabola is fitted where it comes nearest to that, and is rough. In the coupling, a split-off band counts by its Boltzmann factor at 300 K, or is left out if it's over 0.04 eV away and flat in some direction. A polaron's mass is the conductivity mass times the factor that Feynman's whole solution gives for the ellipsoid that best fits its band."]}, "run_times": {"this_property": ["r²SCAN DFPT Γ-point phonons, permittivity and Born charges with their ground state (15 atoms, 3×3×3 k-mesh, further k-points of its own for the field's response): 25 s on 16 vCPUs (AMD EPYC).", "r²SCAN single point with band energies (15 atoms, 3×3×3 k-mesh, bands at 49 k-points): 7 s on 16 vCPUs (AMD EPYC).", "r²SCAN single point with band energies (15 atoms, 3×3×3 k-mesh, bands at 169 k-points): 29 s on 4 vCPUs (Intel Xeon).", "Together these used 10 vCPU-minutes."]}}